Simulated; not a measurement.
{"formula": "BaPd2Sn", "space_group": "Pmmn", "property": "Bader charges", "method": {"name": "r²SCAN, with Bader's analysis of the density", "program": "our DFT code", "known_error": "In our tests on over 100 crystals, our DFT code's and VASP's mean charges of an element differed by 0.01 e in the median, and by about 0.3 e at most, in perchlorates, where our DFT code's match a calculation with all the electrons."}, "notes": ["A Bader charge is not an oxidation state: in a salt it's usually smaller, and in an alloy it also counts how the atoms share the space.", "Our own script averages the atoms' charges, and gives any maximum of the density on a bond between two like atoms of a non-metal or metalloid to those atoms.", "Electrons between the atoms, as in an electride, count as an atom's unless the density has a maximum there.", "The values leave out spin–orbit coupling."], "structure": {"origin_choice": 2, "cell": {"a": 4.673, "b": 7.26, "c": 6.122}, "sites": [["Ba", "2a", 0.25, 0.25, 0.1408], ["Pd", "4e", 0.25, 0.057, 0.616], ["Sn", "2b", 0.25, 0.75, 0.3644]], "relaxed_in": "r²SCAN", "starting_structure": "a calculated one from the Alexandria database"}, "values": {"mean_charges_e": {"Ba": 1.31, "Pd": -0.7, "Sn": 0.09}, "mean_basin_volumes_Å3": {"Ba": 28.9, "Pd": 24.0, "Sn": 26.9}}, "ground_state": {"method": "r²SCAN", "program": "our DFT code", "energy_above_hull_meV_per_atom": 0, "magnetic_order": "none"}, "run_times": {"this_property": ["Our DFT code, r²SCAN single point with Bader charges (8 atoms, 420 k-points): 37 s on 4 vCPUs (AMD EPYC)."]}}